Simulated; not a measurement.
{"material": "amorphous Al₀.₅Hf₀.₅O₁.₂₇N₀.₃₂ on Si", "family": "amorphous insulators on silicon, germanium and other cubic channels", "design": {"channel": "Si", "host": "Hf", "guest": "Al", "share": 0.5, "nitrogen": 0.2}, "what": "one periodic stack of amorphous Al₀.₅Hf₀.₅O₁.₂₇N₀.₃₂ and Si(001), with two interfaces", "formula": "Al24Hf24N18O73Si88", "method": "A stack is periodic, with two abrupt interfaces on Si(001), and has no native oxide, interlayer, hydrogen or fixed charge. The insulator has just enough extra anions to take the electrons of the faces' cut bonds. The insulator was melted and quenched between the faces by the learned potential PET-MAD, with every mass set to 25 u, under restraints that keep the channel whole, its back bonds free of anions, the anions apart and the film unpolarised. Then r²SCAN relaxed it for up to about eight steps at one k-point, with the channel's inner planes held, and lined up the two sides by the potentials at their atoms. The insulator's edges are medians over 6 cells of the glass alone, which PET-MAD quenched and r²SCAN relaxed. They are from PBE0 with 1/ε∞ of exact exchange, in one snapshot of PET-MAD's zero-point and 300 K vibrations. The channel's edges are HSE06's at r²SCAN's lattice, with the valence edge raised as spin–orbit coupling raises r²SCAN's. The code is our DFT code, but for the channel's lattice and spin–orbit shift and the glass's ε∞, which are VASP's.", "check_against_measurements": {"summary": "This method failed its check, against internal photoemission from one group on 12 channels and photoemission from seven groups on silicon. Between channels, a change in the insulator's conduction edge over the channel's valence edge was 0.68 eV off (root mean square), where 0.5 was allowed and predicting no change gives 0.70. A change of insulator was 0.69 eV off for electrons, against 0.64, and 0.87 for holes, against 0.92. Without silica, both were about twice as far off as predicting no change. Against internal photoemission, the conduction edges of insulators other than silica lay 0.5 eV too low on silicon, on average, and 0.5 eV too high on germanium. Barriers for holes were 0.7 eV too high on average, and Al₂O₃'s and HfO₂'s on silicon 0.9 to 2.3 eV too high. Nine of the alloy channels weren't compared, SiGe among them. The channel's gap, which the barrier for electrons subtracts, is unchecked, as are the density, the permittivity and the bonds.", "properties": {}}, "caveats": ["The potential feels no long-range field, and it sets where the ions near the interface end up, and so the interface's dipole. Melting eight pairs again in r²SCAN moved their mean barriers by up to 0.7 eV, and the standard errors leave that out.", "A stack has a gap if r²SCAN gives it over 0.3 eV at its one k-point. The others are averaged in, and the mean is unsound if they are the majority.", "By our own rule, a cell is partly crystallised if its cations' strongest Bragg peak is over half a perfect crystal's. Glassy ones have 0.15 to 0.4 of it, and some lie between.", "The hybrid's gaps of these glasses can miss those of real films by about 2 eV either way. Silica's is 9.9 eV against a measured 8.9 (Afanas'ev and Stesmans, 2000)."], "against_photoemission": "This very pair wasn't compared. In the check's Al₂Hf₂O₇ on Si, the insulator's conduction edge over the channel's valence edge is 0.76 eV below one group's measured value, and the barrier for holes is 1.77 eV above one group's measured value. Nitrogen moves the valence edge, and this design may miss by another amount.", "this_stack": {"electron_barrier_ev": 1.001, "hole_barrier_ev": 3.397, "r2scan_gap_at_one_k_point_ev": 1.104}, "mean_of_all_stacks": {"electron_barrier_ev": 1.134, "hole_barrier_ev": 3.261, "percent_with_a_gap": 80.0}, "partly_crystallised": false, "strongest_bragg_peak_of_the_cations": 0.26, "mean_atom_of_the_channel_faces": {"bonds_to_insulator_anions": 2.0, "bonds_to_insulator_cations": 0.062, "bonds_along_the_face": 0.0, "share_with_under_four_bonds": 0.0}, "largest_force_left_ev_angstrom": 0.092, "quench_ps": 13.8, "structure_from_learned_potential": {"lattice_angstrom": [[10.88, 0.0, 0.0], [0.0, 10.88, 0.0], [0.0, 0.0, 29.693]], "sites_fractional": [["Si", 0.9848, 0.0524, 0.4591], ["Si", 0.2212, 0.2212, 0.4563], ["Si", 0.9802, 0.4909, 0.4581], ["Si", 0.2467, 0.8089, 0.4637], ["Si", 0.4842, 0.9768, 0.4569], ["Si", 0.7741, 0.2997, 0.4585], ["Si", 0.5111, 0.5257, 0.4599], ["Si", 0.7475, 0.7154, 0.4704], ["Si", 0.117, 0.3719, 0.4131], ["Si", 0.3699, 0.1172, 0.412], ["Si", 0.1029, 0.8952, 0.4146], ["Si", 0.3592, 0.6398, 0.4195], ["Si", 0.616, 0.3831, 0.4138], ["Si", 0.8619, 0.15, 0.4087], ["Si", 0.631, 0.8602, 0.418], ["Si", 0.8681, 0.6226, 0.4123], ["Si", 0.0013, 0.2538, 0.3639], ["Si", 0.2442, 0.9975, 0.3659], ["Si", 0.9964, 0.751, 0.3685], ["Si", 0.2477, 0.5021, 0.3701], ["Si", 0.4962, 0.2484, 0.3681], ["Si", 0.7451, 0.9977, 0.3693], ["Si", 0.4988, 0.7474, 0.3693], ["Si", 0.7463, 0.4995, 0.3662], ["Si", 0.125, 0.125, 0.3206], ["Si", 0.375, 0.375, 0.3206], ["Si", 0.125, 0.625, 0.3206], ["Si", 0.375, 0.875, 0.3206], ["Si", 0.625, 0.125, 0.3206], ["Si", 0.875, 0.375, 0.3206], ["Si", 0.625, 0.625, 0.3206], ["Si", 0.875, 0.875, 0.3206], ["Si", 0.0, 0.0, 0.2748], ["Si", 0.25, 0.25, 0.2748], ["Si", 0.0, 0.5, 0.2748], ["Si", 0.25, 0.75, 0.2748], ["Si", 0.5, 0.0, 0.2748], ["Si", 0.75, 0.25, 0.2748], ["Si", 0.5, 0.5, 0.2748], ["Si", 0.75, 0.75, 0.2748], ["Si", 0.125, 0.375, 0.229], ["Si", 0.375, 0.125, 0.229], ["Si", 0.125, 0.875, 0.229], ["Si", 0.375, 0.625, 0.229], ["Si", 0.625, 0.375, 0.229], ["Si", 0.875, 0.125, 0.229], ["Si", 0.625, 0.875, 0.229], ["Si", 0.875, 0.625, 0.229], ["Si", 0.0, 0.25, 0.1832], ["Si", 0.25, 0.0, 0.1832], ["Si", 0.0, 0.75, 0.1832], ["Si", 0.25, 0.5, 0.1832], ["Si", 0.5, 0.25, 0.1832], ["Si", 0.75, 0.0, 0.1832], ["Si", 0.5, 0.75, 0.1832], ["Si", 0.75, 0.5, 0.1832], ["Si", 0.125, 0.125, 0.1374], ["Si", 0.375, 0.375, 0.1374], ["Si", 0.125, 0.625, 0.1374], ["Si", 0.375, 0.875, 0.1374], ["Si", 0.625, 0.125, 0.1374], ["Si", 0.875, 0.375, 0.1374], ["Si", 0.625, 0.625, 0.1374], ["Si", 0.875, 0.875, 0.1374], ["Si", 0.0024, 0.9988, 0.0904], ["Si", 0.2569, 0.243, 0.0897], ["Si", 0.0092, 0.4957, 0.0893], ["Si", 0.2565, 0.7453, 0.0946], ["Si", 0.5114, 0.988, 0.0947], ["Si", 0.7544, 0.2491, 0.0888], ["Si", 0.5123, 0.4889, 0.0914], ["Si", 0.7591, 0.7442, 0.0882], ["Si", 0.1463, 0.3779, 0.0419], ["Si", 0.3826, 0.0981, 0.0493], ["Si", 0.1327, 0.8656, 0.0489], ["Si", 0.3955, 0.6289, 0.0524], ["Si", 0.6249, 0.3644, 0.0385], ["Si", 0.8934, 0.1338, 0.0426], ["Si", 0.6427, 0.8843, 0.0449], ["Si", 0.8884, 0.6181, 0.0397], ["Si", 0.0175, 0.2673, 0.9931], ["Si", 0.2865, 0.9461, 0.002], ["Si", 0.0461, 0.7274, 0.9979], ["Si", 0.2663, 0.5321, 0.0015], ["Si", 0.5061, 0.1999, 0.9992], ["Si", 0.7465, 0.0312, 0.9977], ["Si", 0.5021, 0.7655, 0.0051], ["Si", 0.7936, 0.4603, 0.9956], ["N", 0.3757, 0.8306, 0.979], ["O", 0.639, 0.3452, 0.7724], ["Al", 0.8319, 0.9726, 0.7625], ["Al", 0.5048, 0.68, 0.8228], ["O", 0.2723, 0.4472, 0.7407], ["Hf", 0.4642, 0.4242, 0.7534], ["Hf", 0.134, 0.0846, 0.7358], ["O", 0.3709, 0.275, 0.5862], ["O", 0.7662, 0.5182, 0.9417], ["Hf", 0.6961, 0.1394, 0.6342], ["Hf", 0.9683, 0.8724, 0.5338], ["Hf", 0.6504, 0.2157, 0.9114], ["O", 0.4923, 0.8716, 0.8847], ["Al", 0.3463, 0.3727, 0.5381], ["N", 0.9056, 0.8298, 0.7921], ["Hf", 0.3841, 0.6069, 0.6518], ["Al", 0.7911, 0.7374, 0.824], ["O", 0.6184, 0.6227, 0.482], ["O", 0.3583, 0.526, 0.9563], ["O", 0.0332, 0.3889, 0.6667], ["O", 0.1548, 0.6263, 0.9853], ["O", 0.5736, 0.0352, 0.4949], ["O", 0.1469, 0.9471, 0.7968], ["N", 0.0317, 0.6216, 0.7218], ["O", 0.5829, 0.804, 0.5402], ["O", 0.1232, 0.2571, 0.5905], ["Hf", 0.6756, 0.6496, 0.906], ["O", 0.5153, 0.1768, 0.6594], ["O", 0.4817, 0.7401, 0.6149], ["O", 0.8916, 0.3196, 0.7993], ["Al", 0.8591, 0.9302, 0.9043], ["Hf", 0.907, 0.2288, 0.6994], ["O", 0.1092, 0.2219, 0.9523], ["O", 0.6735, 0.057, 0.5725], ["O", 0.2307, 0.7426, 0.64], ["O", 0.4485, 0.5092, 0.5988], ["O", 0.8287, 0.9594, 0.9604], ["Al", 0.1155, 0.5439, 0.8608], ["Hf", 0.2365, 0.1294, 0.6113], ["O", 0.2632, 0.0509, 0.8725], ["O", 0.6582, 0.3119, 0.6043], ["O", 0.2031, 0.1784, 0.7992], ["O", 0.3258, 0.6868, 0.5453], ["O", 0.2525, 0.8164, 0.8919], ["O", 0.7848, 0.6333, 0.7536], ["N", 0.6356, 0.1301, 0.9738], ["Al", 0.256, 0.169, 0.9327], ["O", 0.8476, 0.4129, 0.7197], ["O", 0.3103, 0.0142, 0.7219], ["O", 0.52, 0.7916, 0.7172], ["N", 0.4809, 0.4718, 0.6872], ["O", 0.7241, 0.1944, 0.7045], ["Hf", 0.3797, 0.7019, 0.9211], ["O", 0.0892, 0.2735, 0.7356], ["N", 0.9509, 0.0713, 0.7367], ["O", 0.6318, 0.9575, 0.6445], ["O", 0.0602, 0.6343, 0.5766], ["Al", 0.1947, 0.3666, 0.694], ["Hf", 0.3769, 0.8642, 0.753], ["O", 0.8672, 0.6139, 0.6499], ["N", 0.363, 0.984, 0.5924], ["O", 0.2972, 0.2395, 0.6775], ["O", 0.4209, 0.3772, 0.824], ["O", 0.3019, 0.2718, 0.4972], ["O", 0.374, 0.7727, 0.8141], ["N", 0.7587, 0.8112, 0.8802], ["Hf", 0.539, 0.9208, 0.5869], ["O", 0.63, 0.7894, 0.8055], ["N", 0.2616, 0.7295, 0.7314], ["O", 0.0785, 0.5698, 0.4867], ["O", 0.0306, 0.8031, 0.9502], ["Hf", 0.5152, 0.64, 0.5531], ["Hf", 0.983, 0.9729, 0.6389], ["Hf", 0.2488, 0.8419, 0.5821], ["Hf", 0.3783, 0.189, 0.8281], ["O", 0.2207, 0.4692, 0.5503], ["O", 0.2996, 0.2718, 0.8859], ["Al", 0.0499, 0.8329, 0.8212], ["O", 0.0275, 0.9333, 0.8759], ["Hf", 0.7674, 0.3924, 0.5515], ["O", 0.5413, 0.1356, 0.8659], ["O", 0.1302, 0.0744, 0.6664], ["N", 0.7291, 0.0822, 0.7964], ["N", 0.5075, 0.6102, 0.8779], ["Al", 0.6475, 0.7219, 0.7474], ["O", 0.4641, 0.4738, 0.5111], ["O", 0.0057, 0.1688, 0.84], ["O", 0.2356, 0.4821, 0.649], ["O", 0.9147, 0.4445, 0.5823], ["O", 0.776, 0.0615, 0.8805], ["N", 0.8843, 0.0165, 0.5035], ["O", 0.7622, 0.5803, 0.8408], ["Al", 0.1372, 0.7392, 0.6891], ["O", 0.5586, 0.3662, 0.9152], ["O", 0.4529, 0.2248, 0.7568], ["Al", 0.4178, 0.1347, 0.7059], ["Hf", 0.7779, 0.4557, 0.782], ["O", 0.8009, 0.2968, 0.8816], ["Al", 0.1719, 0.6191, 0.5306], ["O", 0.2653, 0.5642, 0.8816], ["Al", 0.3547, 0.9069, 0.8552], ["O", 0.1549, 0.7974, 0.5121], ["O", 0.5434, 0.5908, 0.7742], ["Al", 0.9013, 0.7549, 0.7301], ["N", 0.8461, 0.7361, 0.5152], ["Al", 0.937, 0.5144, 0.6878], ["Al", 0.8824, 0.4124, 0.9142], ["O", 0.894, 0.8394, 0.5966], ["Al", 0.0612, 0.2951, 0.7987], ["O", 0.3655, 0.8952, 0.4788], ["Al", 0.7201, 0.073, 0.516], ["O", 0.5639, 0.6984, 0.9591], ["O", 0.6996, 0.5574, 0.5656], ["N", 0.7573, 0.8543, 0.7234], ["N", 0.1042, 0.9646, 0.5856], ["O", 0.104, 0.6804, 0.8246], ["Hf", 0.4854, 0.3457, 0.6333], ["O", 0.1093, 0.1295, 0.4753], ["O", 0.3939, 0.211, 0.962], ["Hf", 0.0986, 0.4319, 0.6], ["N", 0.8977, 0.3554, 0.9728], ["Hf", 0.6257, 0.9658, 0.8475], ["Hf", 0.8711, 0.6492, 0.5846], ["Hf", 0.1702, 0.5915, 0.7657], ["Al", 0.8403, 0.1824, 0.8358], ["Al", 0.1272, 0.0649, 0.839], ["O", 0.2155, 0.0075, 0.9559], ["O", 0.7219, 0.2372, 0.5079], ["O", 0.9954, 0.5, 0.8927], ["Al", 0.1366, 0.8945, 0.9214], ["N", 0.864, 0.4084, 0.4865], ["O", 0.4281, 0.9984, 0.8106], ["O", 0.1176, 0.4435, 0.8126], ["N", 0.8807, 0.1321, 0.6402], ["Hf", 0.401, 0.4315, 0.89], ["Al", 0.6215, 0.9172, 0.6997], ["O", 0.5464, 0.0351, 0.7289], ["O", 0.012, 0.8429, 0.69], ["Al", 0.633, 0.1712, 0.7544]]}, "structure_after_r2scan": {"lattice_angstrom": [[10.88, 0.0, 0.0], [0.0, 10.88, 0.0], [0.0, 0.0, 29.693]], "sites_fractional": [["Si", 0.9826, 0.0514, 0.458], ["Si", 0.2177, 0.2203, 0.4553], ["Si", 0.9776, 0.4897, 0.4569], ["Si", 0.2445, 0.8078, 0.4629], ["Si", 0.4796, 0.9777, 0.4561], ["Si", 0.7716, 0.2999, 0.4573], ["Si", 0.5076, 0.5247, 0.459], ["Si", 0.7416, 0.7167, 0.4686], ["Si", 0.1148, 0.3713, 0.413], ["Si", 0.3675, 0.1185, 0.4117], ["Si", 0.1004, 0.8935, 0.4143], ["Si", 0.3563, 0.6394, 0.4193], ["Si", 0.6137, 0.3824, 0.4131], ["Si", 0.8605, 0.1496, 0.408], ["Si", 0.6281, 0.8619, 0.418], ["Si", 0.8651, 0.6227, 0.4122], ["Si", 0.0007, 0.2533, 0.3634], ["Si", 0.2433, 0.9969, 0.3657], ["Si", 0.9946, 0.7495, 0.3679], ["Si", 0.2466, 0.5008, 0.3696], ["Si", 0.4952, 0.2473, 0.3675], ["Si", 0.7438, 0.9971, 0.3688], ["Si", 0.498, 0.7469, 0.369], ["Si", 0.7457, 0.4987, 0.3656], ["Si", 0.125, 0.125, 0.3206], ["Si", 0.375, 0.375, 0.3206], ["Si", 0.125, 0.625, 0.3206], ["Si", 0.375, 0.875, 0.3206], ["Si", 0.625, 0.125, 0.3206], ["Si", 0.875, 0.375, 0.3206], ["Si", 0.625, 0.625, 0.3206], ["Si", 0.875, 0.875, 0.3206], ["Si", 0.0, 0.0, 0.2748], ["Si", 0.25, 0.25, 0.2748], ["Si", 0.0, 0.5, 0.2748], ["Si", 0.25, 0.75, 0.2748], ["Si", 0.5, 0.0, 0.2748], ["Si", 0.75, 0.25, 0.2748], ["Si", 0.5, 0.5, 0.2748], ["Si", 0.75, 0.75, 0.2748], ["Si", 0.125, 0.375, 0.229], ["Si", 0.375, 0.125, 0.229], ["Si", 0.125, 0.875, 0.229], ["Si", 0.375, 0.625, 0.229], ["Si", 0.625, 0.375, 0.229], ["Si", 0.875, 0.125, 0.229], ["Si", 0.625, 0.875, 0.229], ["Si", 0.875, 0.625, 0.229], ["Si", 0.0, 0.25, 0.1832], ["Si", 0.25, 0.0, 0.1832], ["Si", 0.0, 0.75, 0.1832], ["Si", 0.25, 0.5, 0.1832], ["Si", 0.5, 0.25, 0.1832], ["Si", 0.75, 0.0, 0.1832], ["Si", 0.5, 0.75, 0.1832], ["Si", 0.75, 0.5, 0.1832], ["Si", 0.125, 0.125, 0.1374], ["Si", 0.375, 0.375, 0.1374], ["Si", 0.125, 0.625, 0.1374], ["Si", 0.375, 0.875, 0.1374], ["Si", 0.625, 0.125, 0.1374], ["Si", 0.875, 0.375, 0.1374], ["Si", 0.625, 0.625, 0.1374], ["Si", 0.875, 0.875, 0.1374], ["Si", 0.0001, 0.0004, 0.0904], ["Si", 0.2547, 0.2442, 0.0897], ["Si", 0.0078, 0.4974, 0.0892], ["Si", 0.2552, 0.7467, 0.0944], ["Si", 0.5086, 0.9901, 0.0943], ["Si", 0.7526, 0.2504, 0.0885], ["Si", 0.5102, 0.4906, 0.0914], ["Si", 0.7568, 0.7461, 0.0882], ["Si", 0.1441, 0.3796, 0.0418], ["Si", 0.3773, 0.0988, 0.0488], ["Si", 0.1291, 0.8674, 0.0488], ["Si", 0.3934, 0.6299, 0.0518], ["Si", 0.62, 0.3656, 0.0378], ["Si", 0.8905, 0.1351, 0.0421], ["Si", 0.6393, 0.886, 0.0442], ["Si", 0.8841, 0.6193, 0.0394], ["Si", 0.0124, 0.2707, 0.9934], ["Si", 0.2802, 0.9482, 0.0016], ["Si", 0.0424, 0.728, 0.9985], ["Si", 0.2621, 0.5345, 0.0016], ["Si", 0.5007, 0.2022, 0.9991], ["Si", 0.7417, 0.035, 0.9978], ["Si", 0.4967, 0.7686, 0.0047], ["Si", 0.7878, 0.4616, 0.9953], ["N", 0.3692, 0.8323, 0.9786], ["O", 0.6303, 0.3486, 0.7709], ["Al", 0.8223, 0.9748, 0.7617], ["Al", 0.4955, 0.6842, 0.8221], ["O", 0.2616, 0.4525, 0.7399], ["Hf", 0.4546, 0.4277, 0.7529], ["Hf", 0.1249, 0.0878, 0.7354], ["O", 0.3664, 0.2766, 0.5856], ["O", 0.7587, 0.52, 0.9414], ["Hf", 0.6878, 0.14, 0.633], ["Hf", 0.9629, 0.8718, 0.5319], ["Hf", 0.6417, 0.2193, 0.9111], ["O", 0.4814, 0.8767, 0.8833], ["Al", 0.3411, 0.372, 0.5372], ["N", 0.8955, 0.8315, 0.7911], ["Hf", 0.3769, 0.6086, 0.6501], ["Al", 0.7806, 0.7416, 0.8236], ["O", 0.6134, 0.6232, 0.4808], ["O", 0.35, 0.5265, 0.9553], ["O", 0.0258, 0.3921, 0.6659], ["O", 0.1512, 0.6284, 0.9846], ["O", 0.566, 0.0354, 0.4954], ["O", 0.1363, 0.9513, 0.797], ["N", 0.0228, 0.6238, 0.7212], ["O", 0.5771, 0.8044, 0.5388], ["O", 0.1175, 0.2567, 0.5898], ["Hf", 0.6667, 0.6506, 0.9056], ["O", 0.507, 0.1805, 0.6595], ["O", 0.4756, 0.7425, 0.6136], ["O", 0.8819, 0.3219, 0.7979], ["Al", 0.8486, 0.9342, 0.904], ["Hf", 0.897, 0.2299, 0.6991], ["O", 0.1027, 0.2252, 0.952], ["O", 0.6721, 0.0566, 0.5714], ["O", 0.2232, 0.7433, 0.6397], ["O", 0.4445, 0.5111, 0.5982], ["O", 0.8236, 0.9648, 0.9598], ["Al", 0.1068, 0.5474, 0.8603], ["Hf", 0.2283, 0.1279, 0.611], ["O", 0.2546, 0.0554, 0.8717], ["O", 0.6526, 0.3124, 0.6031], ["O", 0.1936, 0.1835, 0.7989], ["O", 0.3197, 0.6853, 0.545], ["O", 0.2424, 0.8212, 0.8915], ["O", 0.7741, 0.6347, 0.7511], ["N", 0.6298, 0.1328, 0.9732], ["Al", 0.2495, 0.1729, 0.9332], ["O", 0.8378, 0.4153, 0.7185], ["O", 0.3004, 0.0168, 0.7208], ["O", 0.5103, 0.7923, 0.7156], ["N", 0.4714, 0.4737, 0.6864], ["O", 0.7153, 0.1944, 0.7041], ["Hf", 0.3704, 0.7069, 0.9204], ["O", 0.0795, 0.2755, 0.7349], ["N", 0.942, 0.0741, 0.7367], ["O", 0.6211, 0.9599, 0.6434], ["O", 0.0542, 0.6329, 0.5752], ["Al", 0.1866, 0.3692, 0.6933], ["Hf", 0.3695, 0.8686, 0.7522], ["O", 0.86, 0.6157, 0.6486], ["N", 0.3563, 0.9849, 0.5913], ["O", 0.2858, 0.2398, 0.6774], ["O", 0.4099, 0.3803, 0.8235], ["O", 0.2974, 0.2712, 0.4964], ["O", 0.3646, 0.7769, 0.8133], ["N", 0.7478, 0.8156, 0.8796], ["Hf", 0.5333, 0.9232, 0.5846], ["O", 0.6205, 0.7925, 0.8043], ["N", 0.2486, 0.7377, 0.7318], ["O", 0.0763, 0.5689, 0.4854], ["O", 0.0244, 0.8037, 0.9508], ["Hf", 0.5098, 0.6408, 0.5519], ["Hf", 0.9741, 0.9736, 0.6373], ["Hf", 0.2433, 0.8418, 0.581], ["Hf", 0.3691, 0.1933, 0.8284], ["O", 0.2159, 0.468, 0.5497], ["O", 0.2904, 0.2756, 0.8859], ["Al", 0.0392, 0.8369, 0.8211], ["O", 0.0164, 0.9361, 0.8761], ["Hf", 0.7616, 0.3927, 0.5499], ["O", 0.5309, 0.1391, 0.8653], ["O", 0.1193, 0.074, 0.6659], ["N", 0.72, 0.0851, 0.7958], ["N", 0.4994, 0.6135, 0.8771], ["Al", 0.6377, 0.7246, 0.7465], ["O", 0.4598, 0.4728, 0.5102], ["O", 0.9957, 0.1718, 0.8391], ["O", 0.2287, 0.4827, 0.6477], ["O", 0.9081, 0.4439, 0.5806], ["O", 0.7655, 0.0656, 0.8801], ["N", 0.879, 0.0149, 0.5018], ["O", 0.7527, 0.5845, 0.839], ["Al", 0.1278, 0.7423, 0.6884], ["O", 0.5523, 0.3712, 0.9136], ["O", 0.4444, 0.2275, 0.7561], ["Al", 0.4078, 0.138, 0.7055], ["Hf", 0.7688, 0.4587, 0.7807], ["O", 0.7922, 0.3003, 0.881], ["Al", 0.1669, 0.6175, 0.5299], ["O", 0.2572, 0.5687, 0.8803], ["Al", 0.3431, 0.9114, 0.8542], ["O", 0.1515, 0.7975, 0.5111], ["O", 0.531, 0.5946, 0.7733], ["Al", 0.8903, 0.7561, 0.7289], ["N", 0.8402, 0.7364, 0.5137], ["Al", 0.9283, 0.5164, 0.6868], ["Al", 0.875, 0.4142, 0.914], ["O", 0.8893, 0.8388, 0.5951], ["Al", 0.0518, 0.2983, 0.7982], ["O", 0.3614, 0.8964, 0.4781], ["Al", 0.7154, 0.0735, 0.5145], ["O", 0.5574, 0.7028, 0.958], ["O", 0.694, 0.5579, 0.5645], ["N", 0.7471, 0.857, 0.7228], ["N", 0.0998, 0.9655, 0.585], ["O", 0.0924, 0.684, 0.8242], ["Hf", 0.4812, 0.3481, 0.6321], ["O", 0.1056, 0.1296, 0.4746], ["O", 0.3909, 0.2146, 0.9605], ["Hf", 0.092, 0.4313, 0.5987], ["N", 0.8924, 0.3581, 0.9726], ["Hf", 0.6158, 0.9689, 0.8477], ["Hf", 0.8647, 0.6491, 0.5829], ["Hf", 0.1598, 0.5965, 0.7655], ["Al", 0.8306, 0.1862, 0.8354], ["Al", 0.1187, 0.0703, 0.8386], ["O", 0.2094, 0.0104, 0.9554], ["O", 0.7178, 0.2371, 0.5064], ["O", 0.9863, 0.5031, 0.8919], ["Al", 0.1266, 0.8976, 0.9218], ["N", 0.8599, 0.4088, 0.4852], ["O", 0.4148, 0.0027, 0.8093], ["O", 0.1074, 0.4472, 0.8119], ["N", 0.8724, 0.1342, 0.6396], ["Hf", 0.3924, 0.435, 0.8903], ["Al", 0.6114, 0.9188, 0.6985], ["O", 0.5355, 0.0355, 0.7281], ["O", 0.0011, 0.8439, 0.6887], ["Al", 0.6225, 0.1734, 0.7537]]}, "definitions": "The barrier for holes is the channel's valence edge less the insulator's, and that for electrons is the insulator's conduction edge less the channel's. By our own rule, the glass's valence edge passes over one filled level for every 20 anions, which in oxides usually puts it 0.2 to 0.7 eV under the highest, and with nitrogen can put it further. Its conduction edge passes over up to as many empty levels that are spread over fewer than ten atoms.", "run_times": ["r²SCAN and HSE06 on the channel's crystal in our DFT code (8 atoms): 26 s on 16 vCPUs (Intel Xeon).", "melt, quench and vibrations of the glass with PET-MAD, 6 runs (114 atoms): 3,104 to 4,281 s each on 4 vCPUs (AMD EPYC).", "r²SCAN relaxation of the glass in our DFT code, 6 runs (114 atoms): 205 to 747 s each on 16 vCPUs (Intel Xeon).", "levels of the glass in our DFT code, once with HSE06 and twice with dielectric-dependent PBE0, 6 runs (114 atoms): 409 to 640 s each on 16 vCPUs (AMD EPYC).", "melt and quench of the insulator on the channel with PET-MAD, 10 runs (227 atoms): 596 to 2,962 s each on 16 vCPUs (AMD EPYC, Intel Xeon).", "r²SCAN relaxation of the stack in our DFT code, 10 runs (227 atoms): 126 to 429 s each on 16 vCPUs (AMD EPYC, Intel Xeon)."]}